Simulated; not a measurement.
{"formula": "FeCoGa2", "space_group": "P4/mmm", "property": "magnetic ground state among collinear orders", "method": {"name": "r²SCAN", "program": "dft", "known_error": "On metals of V to Ni other than oxides and halides in our tests, it told rightly whether a magnet has a net moment or is an antiferromagnet in 82 of 96, made strong magnets' net moments 14% too large on average, and gave moments to 13 of 22 that have no magnetic order. Its competing phases and elements may have used any of our builds. Put on one zero, their energies agreed within 0.13 meV per atom in nine of ten, but about one magnetic run in fifty ended in another state."}, "notes": ["The moments are spins alone, and a site's is that within a sphere whose radius is about 0.4 of its atom's shortest bond.", "r²SCAN puts the magnetic metals Cr, Fe and Co too low in energy beside many of their compounds, so one that has been made can seem unstable, most of all where that element is among its competing phases.", "Plain r²SCAN's moments in the antiferromagnetic metals that we tested were about right where the measured ones are large, but 1 to 2 μB too high where those are about 2 μB or less. Plain r²SCAN also gives moments, small or large, to many metals that have no magnetic order."], "caution": "Some of these results are doubtful; see the notes after them.", "values": {"magnetic_order": "antiferromagnetic", "kind_of_order_is_decided_in_this_method": true, "net_moment_μB_per_formula_unit": 0.0, "site_moments_μB": {"Fe": [2.29, -2.29]}, "list_of_orders": [{"order": "the ground state's order (spins opposed in none of the Fe–Fe pairs at 2.75 Å and all at 4.19 Å)", "energy_meV_per_magnetic_atom": -48}, {"order": "Co opposed to Fe (spins opposed in none of the Fe–Fe pairs at 2.75 Å, all of the Co–Fe pairs at 2.96 Å and none of the Fe–Fe pairs at 4.19 Å) (1.0 μB on Co)", "energy_meV_per_magnetic_atom": 0}, {"order": "spins opposed in all of the Fe–Fe pairs at 2.75 Å, half of the Co–Fe pairs at 2.96 Å and all of the Fe–Fe pairs at 4.19 Å (1.0 μB on Co)", "energy_meV_per_magnetic_atom": 46}]}, "structure": {"cell": {"a": 4.188, "c": 2.751}, "sites": [["Fe", "1a", 0, 0, 0], ["Co", "1c", 0.5, 0.5, 0], ["Ga", "2e", 0, 0.5, 0.5]], "relaxed_in": "r²SCAN", "starting_structure": "a calculated one from the Open Quantum Materials Database"}, "ground_state": {"method": "r²SCAN", "program": "dft", "energy_above_hull_meV_per_atom": 128}, "notes_on_the_results": {"notes": ["By their coarse meshes of k-points, the list's energies can be several meV off.", "Another structure of this formula, one from the Materials Project in space group P4/mmm too but with its atoms arranged differently, lies 35 meV per atom below the crystal.", "Spins are parallel out to 2.75 Å, and opposed in all of the Fe–Fe pairs at 4.19 Å and in all at 5.01 Å. The spins form alternating (110) layers, 3.0 Å apart.", "This is the lowest state found from 24 collinear starts. The list's distances and energies, per Fe, are from rougher runs with fewer k-points, on one structure close to the final one. With the two compared states relaxed and with the full k-points, this state lies 28 meV per Fe below the state that parallel spins led to. Some spins of a parallel start turned over by themselves, so there is no relaxed parallel state to compare with. The list leaves out further states, from −40 up."]}}